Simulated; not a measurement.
{"formula": "TiCr3Ge2C2", "space_group": "P3m1", "property": "optical response and colour of a metal", "method": {"name": "r²SCAN", "program": "dft", "known_error": "In our tests on 21 metals, its reflectance near 633 nm missed the measured one by 4 percentage points in the median, but by 19 to 28 in copper, TiN and AuAl₂, and in an earlier test by 38 in VN."}, "notes": ["The spectrum is that of independent particles, without local fields or spin–orbit coupling. The free electrons' damping isn't calculated, but taken as 0.1 eV. The transitions between bands are smeared by 0.1 eV, and their lifetimes, which would smooth peaks and dips, are left out.", "A reflectance is a flat surface's at normal incidence, and the colour is that of its mirror reflection in daylight. They and ε are means over polarisations. The film is free-standing and has that mean ε, and the sunlight is AM1.5G. The sphere is far smaller than the wavelength, and a value for a range is a mean over photon energy.", "These are the figures of the magnetic order that is given, and can change much with that order. The plasma energy and colour can be far off if the moments are false.", "The lowest plasmon is taken as the first energy at which ε₁ rises through zero with an ε₂ under 2, or under 5 if that zero is sharp. The strongest peak of energy loss can lie far higher. Over 8 eV ε₁ often grazes zero, so the plasmon can be many eV wide, and another zero could have counted. Its energy hasn't been tested against measurement.", "The remaining notes are on the crystal's structure and ground state.", "r²SCAN puts the magnetic metals Cr, Fe and Co too low in energy beside many of their compounds, so one that has been made can seem unstable, most of all where that element is among its competing phases.", "r²SCAN can give a metal moments that are too large, or that the real one lacks, and can choose the wrong order."], "values": {"unscreened_plasma_energy_of_free_electrons_eV": 3.37, "least_unscreened_plasma_energy_over_polarisations_eV": 2.45, "polarisation_of_plasmon_and_onset": "across c", "lowest_plasmon_eV": 18.72, "interband_onset_eV": null, "reflectance_percent": {"450 nm": 50, "550 nm": 49, "633 nm": 52, "650 nm": 53}, "permittivity_at_633_nm": {"ε1": 4.0, "ε2": 22}, "interband_ε2": {"0.5 eV": 47, "0.75 eV": 33, "1 eV": 33, "1.25 eV": 27, "1.5 eV": 24, "2 eV": 20, "3 eV": 15, "5 eV": 11}, "colour_CIELAB": {"L*": 76, "a*": 1, "b*": 0, "C*": 1}, "sunlight_absorbed_by_an_opaque_piece_percent": 47, "daylight_through_a_10_nm_film_percent": 23, "width_of_hyperbolic_range_eV": 0.0, "absorption_of_a_small_sphere_in_water_um2_per_um3": {"400 to 700 nm": 12, "700 to 1350 nm": 4.7}, "mean_interband_ε2_from_800_to_2500_nm": 31}, "structure": {"cell": {"a": 3.037, "c": 12.308}, "sites": [["Ti", "1a", 0, 0, 0], ["Cr", "1a", 0, 0, 0.3326], ["Cr", "1b", "1/3", "2/3", 0.4979], ["Cr", "1b", "1/3", "2/3", 0.822], ["Ge", "1a", 0, 0, 0.6603], ["Ge", "1b", "1/3", "2/3", 0.1687], ["C", "1c", "2/3", "1/3", 0.4158], ["C", "1c", "2/3", "1/3", 0.9021]], "relaxed_in": "r²SCAN", "starting_structure": "a calculated one, made by putting other elements into a structure from the Materials Project or the Crystallography Open Database and relaxing it with the learned potential PET-OMat"}, "ground_state": {"method": "r²SCAN", "program": "dft", "energy_above_hull_meV_per_atom": 15, "magnetic_order": "ferrimagnetic"}, "notes_on_the_results": {"notes": ["The free electrons' plasma energy is 3.37 eV (3.7 across c and 2.4 along c). The plasmon is given for light polarised across c, where the crystal conducts best. That polarisation's ε₁ first rises through zero at 0.72 eV, but with an ε₂ of 37 that is too damped to count as a plasmon. The lowest zero that is sharp, or has little loss, is the plasmon at 18.72 eV.", "Up to 8 eV, the mean ε₂ of the transitions between bands has a local peak of 18 at 4.4 eV. For light polarised across c, the ε₂ of the transitions between bands is already over 1 at 0.3 eV, the lowest energy that is looked at, so no onset is given. A clear window, in which it stays under 1 just above the plasmon, is looked for only where the plasmon lies under 5 eV.", "At 633 nm, depending on the polarisation, it reflects 55% across c and 47% along c, a contrast of 7 points by the unrounded values.", "The absorption of a small sphere of it in water has no strong, clear peak between 0.5 and 5 eV, but rises to 47 μm² per μm³ by 5 eV. The sphere's plasmon needs ε₁ near −3.5 and a small ε₂.", "From 3.82 eV to 4.50 eV, ε₁ is negative for one polarisation and positive for another, and that is the widest of several such stretches. But to count as hyperbolic it has to be larger in size than ε₂ in both, and no such range is 0.05 eV wide. Within that stretch it comes nearest at 4.42 eV, where ε is −3.0 + 15i across c and 4.8 + 24i along c."]}, "run_times": {"this_property": ["r²SCAN single point with independent-particle optics (8 atoms, 1,024 k-points, 100 bands, k·p interpolation between the k-points, spin-polarised): 57 s on 16 vCPUs (AMD EPYC)."]}}